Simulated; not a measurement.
{"formula": "LaFeRuP2", "space_group": "I-4m2", "property": "plasma frequency and Fermi velocity", "method": {"name": "r²SCAN", "program": "The DFT code and BoltzTraP2 26.3.1", "known_error": "In our tests on 28 metals, its plasma frequencies missed the measured ones by 13% in the median and were mostly too high, most of all in the magnets Fe and FeSn, at 1.7 and 2.6 times the measured."}, "notes": ["BoltzTraP2 interpolated the bands from 2378 irreducible k-points. The sums over the Fermi surface are at 300 K, without spin–orbit coupling, averaged over magnetic domains. The plasma frequency is Drude's, unscreened. All electrons are taken to have one mean free path λ, which isn't calculated. Correlations that make electrons heavier are left out.", "These are the figures of the magnetic order that is given, and can change much with that order.", "The remaining notes are on the crystal's structure and ground state.", "r²SCAN puts the magnetic metals Cr, Fe and Co too low in energy beside many of their compounds, so one that has been made can seem unstable, most of all where that element is among its competing phases.", "r²SCAN can give a metal moments that are too large, or that the real one lacks, and can choose the wrong order."], "structure": {"cell": {"a": 3.911, "c": 11.102}, "sites": [["La", "2a", 0, 0, 0], ["Fe", "2c", 0, 0.5, 0.25], ["Ru", "2d", 0, 0.5, 0.75], ["P", "4e", 0, 0, 0.3528]], "relaxed_in": "r²SCAN", "starting_structure": "a calculated one from the Alexandria database"}, "values": {"plasma_frequency_eV": 3.27, "rms_fermi_velocity_1e5_m_per_s": 3.05, "resistivity_times_mean_free_path_1e-16_ohm_m2": 15.7, "lowest_plasma_frequency_eV": 3.08, "highest_plasma_frequency_eV": 3.61, "resistivity_times_mean_free_path_along_best_axis_1e-16_ohm_m2": 12.1, "resistivity_times_mean_free_path_along_worst_axis_1e-16_ohm_m2": 18.5}, "ground_state": {"method": "r²SCAN", "program": "dft", "energy_above_hull_meV_per_atom": 59, "magnetic_order": "antiferromagnetic"}, "notes_on_the_results": {"notes": ["The plasma frequency is 3.08 eV in the ab plane and 3.61 along c, with a root mean square of 3.27. On their own k-mesh, these sums have 0.75 states per eV and atom at the Fermi level.", "The resistivity times λ is 18.5 × 10⁻¹⁶ Ω m² in the ab plane and 12.1 along c, with a harmonic mean of 15.7."]}, "run_times": {"this_property": ["r²SCAN single point with band energies, 10 runs (10 atoms, 540 k-points, spin-polarised): from 63 s (bands at 132 k-points) to 1.9 min (bands at 792 k-points) on 16 vCPUs (AMD EPYC), summing to 15 min.", "BoltzTraP2, band interpolation and Boltzmann transport, 4 runs (10 atoms, 14 bands): from 4 s (132 irreducible k-points) to 35 s (2,378 irreducible k-points) on 4 vCPUs (AMD EPYC), summing to 55 s.", "Together these used 4.1 vCPU-hours."]}}